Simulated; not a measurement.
{"formula": "C18H10Cl2N2O4", "space_group": "P2_1/c", "property": "relaxed structure and formation energy", "method": {"name": "r²SCAN+rVV10", "program": "dft", "known_error": "On molecular and organic crystals with hydrogen in our tests, none with a Hubbard U, it put 14 formation energies 0.1 eV per atom below their measured enthalpies, and made volumes 5% too small, on average. Its competing phases and elements may have used any of our builds. Put on one zero, their energies agreed within 0.13 meV per atom in nine of ten, but about one magnetic run in fifty ended in another state."}, "notes": ["A learned potential took the relaxation's first steps, and DFT finished it. No distortion of lower symmetry was looked for, except any that an order of spins or orbitals brings, so the crystal may be unstable against one.", "The hull is built from a list of measured and predicted phases of these elements, in the same method. Most of those were relaxed by a learned potential and then loosely by DFT, which in a few left the potential's cell as it was.", "The formation energy leaves out zero-point energy, which matters with so much hydrogen.", "The cohesive energy is relative to free atoms, and not to free molecules.", "An organic compound can lie far above the hull and still keep, since its bonds change only over high barriers.", "The groups are judged by their atoms' distances, and leave out bonds to metals.", "A label such as C1 counts that element's sites, in the structure's order.", "The formation energy is relative to graphite, H₂ molecules, O₂ molecules, N₂ molecules and Cl₂ molecules.", "Our list of phases has no other structure of this formula, so none was compared."], "caution": "Some of these results are doubtful; see the notes after them.", "structure": {"cell": {"a": 12.197, "b": 3.72, "c": 17.51, "beta": 114.03}, "sites": [["C", "4e", 0.0104, 0.1621, 0.4338], ["C", "4e", 0.0149, 0.1682, 0.8626], ["C", "4e", 0.0868, 0.6466, 0.7096], ["C", "4e", 0.1028, 0.5244, 0.0708], ["C", "4e", 0.1972, 0.7105, 0.2147], ["C", "4e", 0.2059, 0.553, 0.147], ["C", "4e", 0.3902, 0.1835, 0.9466], ["C", "4e", 0.4076, 0.0218, 0.0301], ["C", "4e", 0.4874, 0.1446, 0.9205], ["H", "4e", 0.0844, 0.5185, 0.7644], ["H", "4e", 0.1004, 0.0631, 0.8674], ["H", "4e", 0.2447, 0.1872, 0.0176], ["H", "4e", 0.2752, 0.7685, 0.7733], ["H", "4e", 0.2901, 0.0541, 0.6503], ["O", "4e", 0.2958, 0.1589, 0.4067], ["O", "4e", 0.3201, 0.0458, 0.0539], ["N", "4e", 0.1104, 0.1334, 0.5042], ["Cl", "4e", 0.4694, 0.1862, 0.3248]], "relaxed_in": "r²SCAN+rVV10", "before_relaxation": {"source": "a measured one from the Crystallography Open Database", "space_group": "P2_1/c", "cell": {"a": 12.422, "b": 3.849, "c": 17.705, "beta": 114.07}, "sites": [["C", "4e", 0.0089, 0.1588, 0.4345], ["C", "4e", 0.0135, 0.172, 0.8638], ["C", "4e", 0.0875, 0.65, 0.7071], ["C", "4e", 0.1014, 0.528, 0.0697], ["C", "4e", 0.1956, 0.717, 0.2112], ["C", "4e", 0.2037, 0.5662, 0.1448], ["C", "4e", 0.3921, 0.1681, 0.9463], ["C", "4e", 0.4093, 0.0212, 0.0297], ["C", "4e", 0.4888, 0.1335, 0.9209], ["H", "4e", 0.0844, 0.516, 0.7615], ["H", "4e", 0.0978, 0.078, 0.869], ["H", "4e", 0.2522, 0.177, 0.0159], ["H", "4e", 0.2736, 0.747, 0.7696], ["H", "4e", 0.2842, 0.031, 0.6456], ["O", "4e", 0.2994, 0.181, 0.4056], ["O", "4e", 0.3192, 0.047, 0.0511], ["N", "4e", 0.1075, 0.1298, 0.5034], ["Cl", "4e", 0.4702, 0.2042, 0.3264]]}}, "values": {"formation_energy_eV_per_atom": -0.181, "energy_above_hull_meV_per_atom": 317, "cohesive_energy_eV_per_atom": 5.34, "band_gap_eV": 1.23, "gap_is_direct": true, "least_direct_gap_eV": 1.23, "density_g_per_cm3": 1.78, "volume_Å3_per_atom": 10.08, "magnetic_order": "none", "covalent_groups_of_non_metals_per_formula_unit": {"C12H8N2": 1, "C6H2Cl2O4": 1}, "dimensions_of_bonding": 0, "is_polar": false, "nearest_neighbours_Å": {"H–O": 1.03, "C–H": 1.08, "C–O": 1.23, "C–N": 1.34, "C–C": 1.36, "C–Cl": 1.72}, "neighbours": {"C1 and C4": "1 N at 1.34 Å and 2 C at 1.42 to 1.44 Å", "C2, C3, C5 and C6": "1 H at 1.08 Å and 2 C at 1.36 to 1.42 Å (C–C–C 120 to 121°)", "C7 and C8": "1 O at 1.23 to 1.30 Å and 2 C at 1.37 to 1.51 Å", "C9": "2 C at 1.37 and 1.44 Å (122° apart) and 1 Cl at 1.72 Å", "H1, H2, H4 and H5": "1 C at 1.08 Å", "H3": "1 O at 1.03 Å, facing 1 N at 1.69 Å (O–H···N 149°)", "O1": "1 C at 1.23 Å", "O2": "1 H at 1.03 Å and 1 C at 1.30 Å", "N": "2 C at 1.34 Å (118° apart)", "Cl": "1 C at 1.72 Å"}, "lowest_mixture_of_other_formulas": [{"formula": "C", "share_of_atoms": 0.458}, {"formula": "NH4Cl", "space_group": "P-43m", "share_of_atoms": 0.333, "formation_energy_eV_per_atom": -0.706, "structure_is_from": "the Materials Project"}, {"formula": "CO2", "space_group": "Pa-3", "share_of_atoms": 0.125, "formation_energy_eV_per_atom": -1.384, "structure_is_from": "the Materials Project"}, {"formula": "H2O", "space_group": "R-3", "share_of_atoms": 0.083, "formation_energy_eV_per_atom": -1.067, "structure_is_from": "the Materials Project"}], "energy_above_that_mixture_meV_per_atom": 317}, "measured": ["Measured at 300 K: a = 12.422 Å, b = 3.849 Å, c = 17.705 Å and β = 114.07° (Journal of the American Chemical Society, 2007; COD 4110103). The relaxed volume is 6.1% smaller. In the measured cell, the relaxed fractional coordinates put every atom within 0.13 Å of its measured place.", "Measured: volume 10.73 Å³/atom (300 K, diffraction)."], "notes_on_the_results": {"notes": ["Its volume ends 6% smaller than in the measured structure from which it began. The calculation leaves out thermal and zero-point expansion.", "The strongest bonds, judged by their lengths, form separate C₁₂H₈N₂ and C₆H₂O₄Cl₂ groups, and the shortest contact between those is H–N at 1.69 Å. Between atoms other than H it is O–N at 2.63 Å.", "No moments survive from a start with parallel spins.", "The band gap is direct, at the zone-boundary point k = (0.5, 0, −0.5). The conduction bands are as low at the zone-boundary point k = (0.5, 0, 0), to within 0.01 eV. Here k is in the reciprocal axes of the conventional cell.", "In our tests on crystals of molecules, so narrow a gap in r²SCAN+rVV10 was typically 25 to 40% narrower than HSE06's, which may itself be too narrow."]}, "run_times": {"relaxation_and_ground_state": ["The learned potential PET-MAD, first guess at the structure, which DFT may not use (72 atoms): 23 s on 4 vCPUs (Intel Xeon).", "r²SCAN+rVV10 single point (72 atoms, 18 k-points, spin-polarised): 14 s on 16 vCPUs (AMD EPYC).", "r²SCAN+rVV10 relaxation, 3 runs (72 atoms): from 12 s (18 k-points, 2 steps) to 31 s (18 k-points, 13 steps) on 16 vCPUs (AMD EPYC), summing to 58 s.", "r²SCAN+rVV10 single point with band energies, 2 runs (72 atoms, 18 k-points): 17 s (bands at 34 k-points) and 29 s (bands at 39 k-points) on 16 vCPUs.", "Together these used 33 vCPU-minutes."]}}